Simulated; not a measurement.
{"formula": "C11H11ClNO5Re", "space_group": "Pc", "property": "effective masses", "method": {"name": "r²SCAN+rVV10 without spin–orbit coupling or phonons, as the bare bands' conductivity masses, averaged over each edge's carriers at 300 K", "program": "The DFT code and BoltzTraP2 26.3.1"}, "notes": ["A carrier's mass is the harmonic mean over directions.", "The distance to the next band is the least at one k-point, among the states within 0.1 eV of the edge.", "A density-of-states mass gives the effective density of states at 300 K, and can lie under the conductivity mass where a band isn't parabolic.", "Spin–orbit coupling on its heavy atoms can change the masses markedly.", "Values are capped at 50 mₑ. A heavier mass is only rough, and the interpolation's noise can make it far too light.", "Coordinates of k are in the reciprocal axes of the conventional cell.", "The remaining notes are on the crystal's structure and ground state.", "In a crystal of molecules, the gap in r²SCAN+rVV10 was typically 35 to 45% narrower than by G₀W₀ in our tests."], "values": {"electron_mass_mₑ": 3.1, "electron_masses_by_direction_mₑ": {"at 5° from c": 1.7, "along b": 3.2, "at 5° from the normal to the bc plane": 11}, "electron_density_of_states_mass_mₑ": 3.2, "effective_density_of_conduction_states_at_300_K_per_cm3": 1.4e+20, "conduction_bottom_at": "zone-boundary point k = (0.5, 0.5, 0)", "distance_to_the_next_conduction_band_eV": 0.13, "hole_mass_mₑ": "over 50", "hole_masses_by_direction_mₑ": {"at 7° from a": 28, "at 7° from the normal to the ab plane": "over 50", "along b": "over 50"}, "hole_density_of_states_mass_mₑ": 21, "effective_density_of_valence_states_at_300_K_per_cm3": 2.5e+21, "valence_top_at": "zone-boundary point k = (0, 0.5, 0)", "distance_to_the_next_valence_band_eV": 0.0}, "structure": {"cell": {"a": 6.563, "b": 8.203, "c": 12.267, "beta": 104.3}, "sites": [["N", "2a", -0.0001, 0.1936, -0.0023], ["H", "2a", 0.0372, 0.4174, 0.4208], ["H", "2a", 0.1035, 0.4709, 0.1627], ["H", "2a", 0.2894, 0.3112, 0.3387], ["H", "2a", 0.4103, 0.4196, 0.9563], ["H", "2a", 0.4774, 0.434, 0.2912], ["H", "2a", 0.5268, 0.2224, 0.3183], ["H", "2a", 0.5798, 0.4207, 0.5247], ["H", "2a", 0.5955, 0.3803, 0.0859], ["H", "2a", 0.684, 0.1855, 0.7372], ["H", "2a", 0.7981, 0.4793, 0.7448], ["H", "2a", 0.8228, 0.011, 0.9034], ["Re", "2a", 0.1389, 0.0372, 0.1397], ["C", "2a", 0.0585, 0.3509, 0.0029], ["C", "2a", 0.1992, 0.4129, 0.1119], ["C", "2a", 0.2647, 0.081, 0.7736], ["C", "2a", 0.345, 0.0487, 0.5706], ["C", "2a", 0.406, 0.3139, 0.289], ["C", "2a", 0.491, 0.4723, 0.0371], ["C", "2a", 0.7888, 0.2367, 0.8115], ["C", "2a", 0.8521, 0.3984, 0.8159], ["C", "2a", 0.8653, 0.1383, 0.904], ["C", "2a", 0.9822, 0.1525, 0.5936], ["C", "2a", 0.9874, 0.4566, 0.9135], ["O", "2a", 0.3048, 0.2741, 0.1735], ["O", "2a", 0.3376, 0.1572, 0.853], ["O", "2a", 0.3424, 0.471, 0.5977], ["O", "2a", 0.4704, 0.1047, 0.5298], ["O", "2a", 0.8896, 0.2719, 0.5643], ["Cl", "2a", 0.8862, 0.1799, 0.2279]], "relaxed_in": "r²SCAN+rVV10", "starting_structure": "a measured one from the Crystallography Open Database"}, "ground_state": {"method": "r²SCAN+rVV10", "program": "dft", "energy_above_hull_meV_per_atom": 249, "magnetic_order": "none"}, "notes_on_the_results": {"notes": ["Holes, whose edge lies at the zone-boundary point k = (0, 0.5, 0): 27.8 mₑ at 7° from a, 78 at 7° from the normal to the ab plane and 430 along b, with a harmonic mean of 59. Their density-of-states mass, with all bands and valleys, is 21.3 mₑ. At the edge's own wavevector, the next band lies 0.01 eV lower. Among the states within 0.1 eV of the edge, that vertical distance falls to zero."], "on_the_method": {"known_error": "We have no test on crystals of molecules or on bands as narrow as its electrons' and holes', whose masses depend strongly on the functional, and whose real carriers often hop as small polarons."}}, "run_times": {"this_property": ["r²SCAN+rVV10 single point with band energies, 7 runs (60 atoms, 16 k-points): from 11 s (bands at 1 k-point) to 4.9 min (bands at 320 k-points) on 16 vCPUs, summing to 12 min.", "BoltzTraP2, band interpolation and Boltzmann transport (60 atoms, 6 bands, 474 irreducible k-points): 10 s on 4 vCPUs (Intel Xeon).", "Together these used 3.2 vCPU-hours."]}}